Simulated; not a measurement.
{"formula": "CsHoZnTe3", "space_group": "Cmcm", "property": "point defect", "of": {"defect": "F on Te's site", "site": ["Te", "8f", 0, 0.3775, 0.5562]}, "method": {"name": "HSE06 supercell at one k-point, with the atoms held where r²SCAN+rVV10 left them after a search in PBEsol, and corrected for its size", "program": "VASP 6.6.1, with our DFT code for the band gap and the permittivities, and pydefect 0.10.1 for the correction"}, "notes": ["Charges from +1 to −1 were calculated, in a supercell of 48 atoms whose images lie 10.6 Å apart. There, at one mean-value k-point, away from Γ, VASP relaxed 13 defect structures with PBEsol, and then, with r²SCAN+rVV10, the best at each charge that the defect held. A relaxation stops, often at its first step in the second functional, once it is predicted to gain under 4 meV more in the first or 8 meV in the second, and that gain is counted. One that runs out of steps may have up to 50 meV left. The size correction (after Kumagai and Oba) uses a static permittivity of 7.1 to 13.7 by axis. Of two sites it is on the one that is lowest at a charge of +1, by 0.81 eV in PBEsol. Its other charges were started only there, and on another site its levels may differ.", "Only the nearest neighbours are listed, so longer bonds may be left out.", "The remaining notes are on the crystal's structure and ground state.", "Ho is calculated as trivalent, with its 4f electrons held in the core, so their moment and levels are left out. Its PAW file is pslibrary's, regenerated with an added f projector that was set by agreement with VASP.", "The gap in r²SCAN+rVV10 is typically 20 to 30% too narrow, by our tests.", "With spin–orbit coupling a gap in r²SCAN+rVV10 is usually too narrow, so it needn't be nearer the real one than the gap without.", "The ground state's values with spin–orbit coupling are our DFT code's without it, plus the changes that VASP finds in r²SCAN, since our DFT code can't add it with our PAW files that hold 4f electrons in the core."], "caution": "Some of these results are doubtful; see the notes after them.", "structure": {"cell": {"a": 4.364, "b": 16.744, "c": 11.568}, "sites": [["Cs", "4c", 0, 0.2554, 0.25], ["Ho", "4a", 0, 0, 0], ["Zn", "4c", 0, 0.5402, 0.25], ["Te", "4c", 0, 0.9419, 0.25], ["Te", "8f", 0, 0.3775, 0.5562]], "relaxed_in": "r²SCAN+rVV10", "starting_structure": "a measured one from the Crystallography Open Database"}, "values": {"host_band_gap_eV": 2.07, "stable_charges": null, "transition_levels": [{"charges": "+1/-1", "above_valence_band_eV": null, "below_conduction_band_eV": null}]}, "ground_state": {"method": "r²SCAN+rVV10", "program": "our DFT code", "energy_above_hull_meV_per_atom": 0, "magnetic_order_without_4f_moments": "none"}, "notes_on_the_results": {"notes": ["VASP then ran HSE06 on two of the defect's structures and on the perfect cell, with the atoms held. Those are the states that were stable in r²SCAN or might become so, and the hybrid hasn't tested any other charge. The valence-band top is the perfect cell's highest level, moved by r²SCAN's step from its k-point to the true top, and the gap of 2.1 eV is HSE06's by our DFT code. These values leave out spin–orbit coupling, which narrows the ground state's gap by 0.23 eV. The 4f electrons of Ho are held in the core, so any band edge, level or trapping that they would bring is left out.", "As the Fermi level rises through the gap, the defect's charge seems to go from +1 to −1. (+1/−1) isn't settled: at a charge of 0, the search for a trapped electron found only one that has at most a quarter of its orbital on any one atom, and whose depth this method can't give. Such a carrier can still be a small polaron that one atom shares with its neighbours. By r²SCAN or r²SCAN+rVV10, with the self-interaction taken out, most that we examined had over two thirds of their orbital on seven atoms. Whatever that state's energy, the charges +1 and −1 cross 1.49 eV above the valence-band top and 0.58 eV below the conduction-band bottom, so the donor level is at least that deep. The charge of −1 may not be stable at all, since the state at a charge of 0 may lie lower.", "Counting from the valence-band top, the study from r²SCAN+rVV10's energies, in the same gap, has (+1/−1) unsettled at 1.35 eV.", "At a charge of +1, it has 2 Ho at 2.21 Å, where Te had 1 Zn at 2.63 Å and 2 Ho at 3.06 Å (of which 1 Zn is now 3.65 Å away), and lies 1.2 Å off the site, and one Zn atom has moved 1.3 Å away from the defect's site. At a charge of −1, it has 2 Ho at 2.22 Å, where Te had 1 Zn at 2.63 Å and 2 Ho at 3.06 Å (of which 1 Zn is now 3.17 Å away), and lies 1.4 Å off the site.", "The remaining notes are on the crystal's structure and ground state.", "The ground state's band edges weren't searched for again with spin–orbit coupling, so its gap with that may be too wide."], "on_the_method": {"known_error": "Twenty donors' levels were 0.13 eV from measured ones on average, but the eight deeper than 0.1 eV were 0.3 off and the worst 1.2."}}, "run_times": {"this_property": ["Our DFT code, r²SCAN single point, 2 runs (12 atoms): 16 s (24 k-points) and 21 s (120 k-points) on 4 vCPUs (AMD EPYC).", "Our DFT code, r²SCAN single point with band energies (12 atoms, 24 k-points, bands at 49 k-points): 11 s on 16 vCPUs (Intel Xeon).", "Our DFT code, r²SCAN single point with band energies (12 atoms, 24 k-points, bands at 8 k-points): 17 s on 4 vCPUs (AMD EPYC).", "Our DFT code, HSE06 single point with band energies (12 atoms, 24 k-points, bands at 1 k-point): 3.4 min on 16 vCPUs (AMD EPYC).", "Our DFT code, r²SCAN single point with band energies (12 atoms, 81 k-points, bands at 4 k-points): 23 s on 4 vCPUs (AMD EPYC).", "Our DFT code, r²SCAN DFPT Γ-point phonons, permittivity and Born charges with their ground state (12 atoms, 48 k-points, 768-point k-mesh for the field's response in a reduced basis): 18 min on 16 vCPUs (AMD EPYC).", "pydefect, finite-size charge corrections, 19 runs: 2 to 5 s each on 4 vCPUs, summing to 45 s.", "Its runs, timed or not, include those on the perfect crystal, and the semilocal search for the defect's structures."]}}